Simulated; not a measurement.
{"property": "capture of carriers at a defect's level", "host": "SiGe, ordered as zinc blende (the real alloy is random)", "formula": "SiGe", "space_group": "F-43m", "defect": "P on a site of Si next to a vacancy of Si", "symbol": "P_Si–v_Si", "level": "(-1/-2)", "series": ["Capture at the levels of P_Si–v_Si in SiGe, ordered as zinc blende (the real alloy is random)", "Capture at the (-1/-2) level of P_Si in SiGe, ordered as zinc blende (the real alloy is random), alone and with a neighbouring defect", "Capture at the (-1/-2) level of v_Si in SiGe, ordered as zinc blende (the real alloy is random), alone and with a neighbouring defect"], "method": "Every value is calculated by DFT, and not measured, in our plane-wave PAW DFT code. Each is under its method's name: the screened hybrid HSE06; DD-r²SCAN, which is r²SCAN with a share of 1/ε∞ = 0.081 of unscreened exact exchange; the middle-range hybrid HISS; or plain r²SCAN, whose gap is too narrow. The cell has 216 sites, on r²SCAN's lattice, with a shifted 2×2×2 k-mesh and smooth cutoffs centred on 360 eV (HSE06 and HISS) and 390 eV (DD-r²SCAN and r²SCAN). The defect's runs and the band edges take large frozen cores for Ge. Each charge's start came from a search of many sites, shapes and spins in r²SCAN and HSE06, on an earlier build. HSE06 relaxed those starts. To find two states that a downhill path joins, one charge's structure is then given the other charge and relaxed. Each method relaxed both states at those spins, and followed each along the line through the minima, with closed shells kept unpolarised. Lower electronic states were searched for at both minima's structures, and not at the other points. The points take a looser SCF tolerance than the default, which moved a test's energy by under 0.2 meV. Where the carrier leaves its orbital on the defect, the difference of the two curves is extended as a straight line. Levels have Kumagai and Oba's correction (Phys. Rev. B 89, 195205), and count from that method's own band edges. Cross-sections follow Alkauskas, Yan and Van de Walle (Phys. Rev. B 90, 075202), on each method's anharmonic curves. All take HSE06's electron–phonon coupling with the bands within 26 meV of the edge, uncorrected for the cell's charge, and a point charge's Sommerfeld factor at HSE06's harmonic mean mass. That analysis is by our own code. There is no spin–orbit coupling, dispersion term, vibrational entropy or narrowing of the gap by vibrations.", "lab_check": {"result": "This kind missed most of the marks that were set before it was compared with measurements. Only its levels passed. The figures are HSE06's, mostly for Si, Ge and GaN, and no gate oxide or silicon nitride was checked.", "levels": "Passed in HSE06 and DD-r²SCAN, and missed in the other two. 55 of 57 were found, and missed by 0.13 eV on average (10% of the gap), and by up to 0.67. DD-r²SCAN's missed by 0.13, HISS's by 0.18 and r²SCAN's by 0.28. Differences within a host missed by 0.14 eV, which is 90% of their mean size, though those over 0.2 eV had the right sign in 93% of pairs. The only three in oxides (Ga₂O₃ and ZnO) were all about 0.4 eV too shallow (34 to 71% of their depth). HSE06's gaps of GaN and AlN are 8% too narrow, and the other hybrids' 5 to 16% too wide. Oxides' gaps may be further off.", "relaxation_energies": "Missed. 20 were too large by 0.17 eV on average (53% of the measured mean), as an offset and not a factor, and the other hybrids' were larger still. In GaN about 0.07 eV of that comes from how the measured ones are defined. Changes within a host were good to 28%, and those over 0.1 eV had the right sign in 96% of pairs. Ten phonon energies were 37% too low, largely as they leave out the ions beyond the cell.", "light": "Missed. All 16 energies were too low, by 0.45 eV on average (17%; DD-r²SCAN's missed by 12% and HISS's by 11%) and by up to 1.3 in ZnO, though changes over 0.2 eV within a host all had the right sign. Ten widths in GaN were within 11% on average, but their order was unreliable.", "cross_sections": "Missed badly. 30 of 44 got a value. The 16 that release under three times their relaxation energy were off by a median factor of 10, and by up to 10⁵. The other 14 were off by a median factor of about 6,000, and by up to 10¹⁰ or more, nearly all too low, as were all 7 at attractive centres.", "barriers": "Missed. The cross-sections' own had a value for only 11, which missed by 0.02 eV on average, or as much as their size. Of the 16 classical barriers on the curves, 8 were under 0.1 eV, and the rest were 0.12 to 2.3 eV. So a high barrier or a small cross-section here doesn't show that the real capture is slow."}, "known_error": "A random sample, of 69 levels of 25 defects, was repeated in HSE06 in a cell about twice as large, at one k-point. In gaps over 2 eV the levels moved by 0.3% of the gap on average, the relaxation energies by 1.5% of their mean and the barriers by 5% of theirs. In narrower gaps those were 1.3%, 7% and 27%, the last mostly in a few cases. Cross-sections typically moved under twofold, but at worst by over 10⁵ (in Ge). By the later, fuller set of those repeats, about one in nine distances between the minima, and one in seven Huang–Rhys factors, moved by 10% or more. Searching 26 crossings in all coordinates changed their barriers by about 20% of their mean, and lowered 5 by over 0.1 eV. In a small cell, VASP's HSE06 repeated 172 sums of the two relaxation energies to 0.3% of their mean in the wider gaps, and to 0.5% in the narrower. In one more it ended in another electronic state, and was 55% higher. A barrier that rests on an extended curve is rough. Searching 61 defects again, with three times the random moves, found a lower state at 7 of their 183 stable charges (4%).", "definitions": "Q is the mass-weighted distance along the straight line from the higher charge's minimum (x = 0) to the lower's (x = 1). A charge's relaxation energy is its energy at the other's structure above its own minimum. Its phonon energy is from the cell's curvature along Q about that minimum, and its Huang–Rhys factor counts the phonons in its relaxation. A barrier on the curves is the least classical energy at which the two states meet, with the carrier at its band's edge. Tunnelling or a crossing off the line can make a real activation energy far lower, and a repulsive centre's field adds to it. Marcus's is (released − λ)²/4λ, for the mean relaxation energy λ, where the two are within twofold. A capture is inverted if it releases more than the final charge's relaxation energy. Light's energies are vertical ones, between the level and that band's edge. They're given where they lie in the gap and both charges keep the carrier on the defect, and don't show that it glows. A width is at half height, for a Gaussian. It takes one vibration along the line for all those in the cell, and so is narrower than they would give wherever soft and stiff ones both take part. A cross-section is for direct capture by many phonons alone, into one final structure, and is the coefficient over √(3kT/m), with the density-of-states mass. It leaves out capture through excited or hydrogen-like states, other vibrations, Auger capture and light, so a real one can be far larger. The carrier is taken to be in its band, though many oxides trap holes by themselves. A host's atom between the sites, with an empty site beside it, has sometimes just swung aside by about 1 Å, with its bonds whole. A small v is a vacancy.", "notes_with_values_in_HSE06_unless_they_name_another_method": ["Some of these results are doubtful; see the notes after them."], "band_gap_eV": {"HSE06": 1.09, "DD-r²SCAN": 1.1, "HISS": 1.35, "r²SCAN": 0.77}, "level_above_valence_band_eV": {"HSE06": 0.82, "DD-r²SCAN": 0.84, "HISS": 1.13, "r²SCAN": 0.63}, "distance_between_the_minima_u½Å": {"HSE06": 3.31, "DD-r²SCAN": 3.31, "HISS": 3.53, "r²SCAN": 2.87}, "longest_move_of_an_atom_Å": {"HSE06": 0.19, "DD-r²SCAN": 0.2, "HISS": 0.23, "r²SCAN": 0.16}, "states": [{"charge": -1, "net_spin_μB": 2, "structure_in_HSE06": "One P lies on a 4-fold site of Si, with 4 Ge at 2.38 to 2.47 Å. A 4-fold site of Si is empty, 3.94 Å from the P.", "relaxation_energy_eV": {"HSE06": 0.18, "DD-r²SCAN": 0.18, "HISS": 0.23, "r²SCAN": 0.13}, "phonon_energy_meV": {"HSE06": 12, "DD-r²SCAN": 12, "HISS": 13, "r²SCAN": 12}, "Huang_Rhys_factor": {"HSE06": 15.0, "DD-r²SCAN": 15.0, "HISS": 18.0, "r²SCAN": 11.0}}, {"charge": -2, "net_spin_μB": 1, "structure_in_HSE06": "One P lies on a 4-fold site of Si, with 4 Ge at 2.39 to 2.53 Å. A 4-fold site of Si is empty, 3.89 Å from the P.", "relaxation_energy_eV": {"HSE06": 0.16, "DD-r²SCAN": 0.16, "HISS": 0.19, "r²SCAN": 0.11}, "phonon_energy_meV": {"HSE06": 12, "DD-r²SCAN": 12, "HISS": 12, "r²SCAN": 11}, "Huang_Rhys_factor": {"HSE06": 14.0, "DD-r²SCAN": 14.0, "HISS": 16.0, "r²SCAN": 9.8}}], "electron_capture": {"reaction": "P_Si–v_Si(-1) + e⁻ → P_Si–v_Si(-2)", "centre": "repulsive", "energy_released_eV": {"HSE06": 0.27, "DD-r²SCAN": 0.26, "HISS": 0.22, "r²SCAN": 0.15}, "barrier_rests_on_an_extended_curve_in": "HSE06, DD-r²SCAN, HISS and r²SCAN", "barrier_on_the_curves_eV": {"HSE06": 0.03, "DD-r²SCAN": 0.02, "HISS": 0.0, "r²SCAN": 0.0}, "Marcus's_barrier_eV": {"HSE06": 0.01, "DD-r²SCAN": 0.01, "HISS": 0.0, "r²SCAN": 0.0}, "emitted_light_eV": {"HSE06": 0.11, "DD-r²SCAN": 0.1}, "its_width_at_0_K_eV": {"HSE06": 0.09}, "absorbed_light_that_frees_the_carrier_eV": {"HSE06": 0.46, "DD-r²SCAN": 0.44, "HISS": 0.45, "r²SCAN": 0.28}, "direct_multiphonon_cross_section_at_300_K_cm²": {"HSE06": 2.3e-16, "DD-r²SCAN": 2.8e-16, "HISS": 3.8e-16, "r²SCAN": 3.7e-16}, "its_range_among_the_hybrids_in_decades": 0.2, "in_HSE06": {"coupling_eV_per_u½Å": 0.008, "coupling_taken_at": "P_Si–v_Si(-2)", "Sommerfeld_factor_at_300_K": 0.045, "coefficient_at_300_K_cm³_per_s": 4.7e-09, "cross_section_cm²": {"150 K": 5.6e-17, "450 K": 3.7e-16}, "its_activation_energy_near_300_K_eV": 0.04}}, "hole_capture": {"reaction": "P_Si–v_Si(-2) + h⁺ → P_Si–v_Si(-1)", "centre": "attractive", "energy_released_eV": {"HSE06": 0.82, "DD-r²SCAN": 0.84, "HISS": 1.13, "r²SCAN": 0.63}, "barrier_rests_on_an_extended_curve_in": "HSE06, DD-r²SCAN and HISS", "barrier_on_the_curves_eV": {"HSE06": 0.8, "DD-r²SCAN": 0.87, "HISS": 1.36, "r²SCAN": "not found, as the level stops moving"}, "Marcus's_barrier_eV": {"HSE06": 0.61, "DD-r²SCAN": 0.65, "HISS": 1.0, "r²SCAN": 0.52}, "emitted_light_eV": {"HSE06": 0.63, "DD-r²SCAN": 0.66, "HISS": 0.9, "r²SCAN": 0.49}, "its_width_at_0_K_eV": {"HSE06": 0.11, "DD-r²SCAN": 0.1, "HISS": 0.13, "r²SCAN": 0.09}, "absorbed_light_that_frees_the_carrier_eV": {"HSE06": 0.98, "DD-r²SCAN": 1.0, "HISS": 1.32, "r²SCAN": 0.74}, "doubts_on_the_cross_section": "In HSE06 the capture releases over three times its relaxation energy, where one vibration gives far too little, and other routes usually take over. An attractive centre often captures much faster through its hydrogen-like states.", "direct_multiphonon_cross_section_at_300_K_cm²": {"HSE06": 9.4e-23, "DD-r²SCAN": 1.7e-23, "HISS": "under 1e-24"}, "in_HSE06": {"coupling_eV_per_u½Å": 0.015, "coupling_taken_at": "P_Si–v_Si(-1)", "Sommerfeld_factor_at_300_K": 11.0, "coefficient_at_300_K_cm³_per_s": 1.6e-15, "cross_section_cm²": {"150 K": "under 1e-24", "450 K": 2.3e-20}, "its_activation_energy_near_300_K_eV": 0.38}}, "agreement_between_methods": {"the_level_lies": {"in the gap's upper half": "HSE06, DD-r²SCAN, HISS and r²SCAN"}, "the_lower_barrier_on_the_curves_is": {"the electron's": "HSE06, DD-r²SCAN and HISS"}, "the_electron's_capture_is": {"inverted": "HSE06, DD-r²SCAN, HISS and r²SCAN"}, "the_hole's_capture_is": {"inverted": "HSE06, DD-r²SCAN, HISS and r²SCAN"}, "range_of_λ_among_the_hybrids_as_percent_of_its_mean": 21}, "atoms_in_HSE06": {"orbital_that_takes_the_carrier": "By Löwdin's projections at x = 0.5 and one k-point, which can make like atoms differ, it has 13% on Ge4 (mostly p), 13% on Ge3 (mostly p), 9% on Ge1 (mostly p) and 8% on Ge2 (mostly p), and 15% on the half of the atoms that is furthest from the defect.", "bonds_and_near_distances_that_change_most_Å_from_-1_to_-2": ["Ge3–Ge4 3.579 → 3.200", "Ge1–Ge2 3.401 → 3.223", "Ge4–Ge1 3.382 → 3.271", "Ge1–P1 2.465 → 2.530", "Si2–Ge4 2.419 → 2.476", "Ge3–Si1 2.420 → 2.476", "Si3–Ge2 2.419 → 2.447", "Ge8–Si1 2.416 → 2.435", "Ge9–Si2 2.416 → 2.435"], "shortest_distances_between_a_vacancy's_neighbours_Å": ["Ge–Ge 3.40 → 3.22 (3.92 in the perfect crystal)", "Ge–Ge 3.38 → 3.27 (3.92 in the perfect crystal)", "Ge–Ge 3.38 → 3.27 (3.92 in the perfect crystal)", "Ge–Ge 3.58 → 3.20 (3.92 in the perfect crystal)", "Ge–Ge 3.42 → 3.38 (3.92 in the perfect crystal)", "Ge–Ge 3.43 → 3.38 (3.92 in the perfect crystal)"], "columns": "atom | place at x = 0, in Å from the defect's middle | move to x = 1, in Å | moments at x = 0 and 1, in μB", "nearest_atoms": ["P1 | 1.39 -1.39 0.02 | -0.04 0.04 0.01 | 0.00 0.00", "Ge1 | -0.20 0.20 1.02 | -0.07 0.07 0.05 | 0.07 0.02", "Ge2 | -2.60 2.60 1.12 | 0.06 -0.05 0.08 | 0.14 0.02", "Ge3 | -2.68 0.15 -1.27 | 0.15 0.12 -0.02 | 0.35 0.19", "Ge4 | -0.15 2.68 -1.27 | -0.12 -0.15 -0.02 | 0.35 0.18", "Ge5 | 2.79 -2.79 1.35 | -0.02 0.02 -0.02 | 0.00 0.00", "Ge6 | 2.75 -0.02 -1.40 | -0.02 0.01 -0.01 | 0.00 0.00", "Ge7 | 0.02 -2.75 -1.39 | -0.01 0.02 -0.01 | 0.00 0.00", "Si1 | -4.13 -1.33 -0.02 | 0.08 0.08 -0.04 | 0.05 0.06", "Si2 | 1.33 4.13 -0.02 | -0.08 -0.08 -0.04 | 0.05 0.06", "Si3 | -4.13 4.13 0.03 | 0.05 -0.05 0.03 | 0.01 0.00", "Ge8 | -5.53 -2.74 -1.40 | 0.04 0.04 0.01 | 0.03 0.03", "Ge9 | 2.74 5.53 -1.40 | -0.04 -0.04 0.01 | 0.03 0.03"]}, "curves_in_HSE06": {"columns": "x | Q in u½Å | the cell's energy in eV above its own minimum, of P_Si–v_Si(-1) | of P_Si–v_Si(-2). Brackets mark a point that the curve leaves out, as one charge's electrons are changing their state there or before it, and a dash one that wasn't obtained.", "points": ["-3.51 | -11.61 | 2.608 | –", "-2.60 | -8.62 | 1.408 | –", "-1.73 | -5.72 | 0.608 | –", "-0.86 | -2.84 | 0.146 | (0.441)", "0.00 | 0.00 | 0.000 | 0.161", "0.25 | 0.83 | 0.012 | 0.093", "0.50 | 1.65 | 0.047 | 0.042", "0.75 | 2.48 | 0.105 | 0.011", "1.00 | 3.31 | 0.184 | 0.000", "1.90 | 6.29 | (0.504) | 0.166", "2.67 | 8.84 | – | 0.668", "3.28 | 10.86 | – | 1.494", "3.79 | 12.55 | – | 2.718"]}, "host_crystal": {"primitive_cell_Å": ["2.7734 -2.7734 0.0000", "-2.7734 0.0000 -2.7734", "2.7734 2.7734 0.0000"], "supercell_matrix": [[3, 6, 3], [3, 0, 3], [3, 0, -3]], "nearest_image_Å": 16.6, "means_over_directions_in_HSE06": {"optical_permittivity": 12.37, "static_permittivity": 12.4}, "masses_of_one_band_and_valley_in_HSE06": {"electron": {"density_of_states": 0.33, "harmonic_mean": 0.26}, "hole": {"density_of_states": 0.46, "harmonic_mean": 0.16}}}, "notes_on_the_results": {"notes_with_values_in_HSE06_unless_they_name_another_method": ["The search for starts, in HSE06 or r²SCAN, met a state well under its own lowest P_Si–v_Si(-1), at this charge or another, in which the host had rearranged further or another defect had formed. That state wasn't taken as a start.", "P_Si–v_Si(-1) has parallel spins that are shared among several atoms, which a hybrid's single determinant may favour too much.", "In the search for starts P_Si–v_Si(-1) had another spin within 0.1 eV, so its spin is undecided.", "The search for starts, in HSE06 or r²SCAN, met a state a little under its own lowest P_Si–v_Si(-2), at this charge or another, in which the host had rearranged further or another defect had formed. That state wasn't taken as a start.", "In r²SCAN the level stops moving along the line before it reaches the valence band. An excited state, which an extended curve may follow, or other motions could still take it there, so this doesn't show that holes are captured slowly."]}, "run_times": ["HSE06 relaxation and search for lower electronic states in our DFT code, 3 runs (215 atoms): 44 to 56 s each on one H100.", "HSE06 in our DFT code: both charges' relaxations, the points of both curves, and the searches for lower electronic states (215 atoms): 372 s on one H100.", "HSE06 relaxation of the perfect supercell, and band edges in the primitive cell, in our DFT code (216 atoms): 20 s on one H200.", "HSE06 electron–phonon couplings with the band edges in our DFT code (215 atoms): 370 s on one H100.", "DD-r²SCAN in our DFT code: both charges' relaxations, the points of both curves, and the searches for lower electronic states (215 atoms): 579 s on one H100.", "DD-r²SCAN relaxation of the perfect supercell, and band edges in the primitive cell, in our DFT code (216 atoms): 28 s on one H200.", "HISS in our DFT code: both charges' relaxations, the points of both curves, and the searches for lower electronic states (215 atoms): 522 s on one H100.", "HISS relaxation of the perfect supercell, and band edges in the primitive cell, in our DFT code (216 atoms): 24 s on one H200.", "r²SCAN in our DFT code: both charges' relaxations, the points of both curves, and the searches for lower electronic states (215 atoms): 3,748 s on 32 vCPUs (AMD EPYC 9755).", "r²SCAN relaxation of the perfect supercell, and band edges in the primitive cell, in our DFT code (216 atoms): 45 s on 32 vCPUs (AMD EPYC)."]}